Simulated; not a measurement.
{"formula": "PbBPO5", "space_group": "P3_121", "property": "electric field gradients and quadrupole couplings", "method": {"name": "r²SCAN", "program": "dft", "known_error": "In our tests on 74 crystals, 83 quadrupole couplings of various elements lay typically 10% from the measured ones, and within 25% four times in five, though small ones can be far off."}, "notes": ["The gradients are for atoms at rest. Vzz is the tensor's principal value of largest size. A coupling is the size of eQVzz/h, for the isotope's tabulated quadrupole moment Q (Stone, IAEA, INDC(NDS)-0833, 2021). A site's number counts its element's sites in the structure's order.", "Spin–orbit coupling is left out, which can move the gradients at and beside Pb. In our tests it moved some heavy elements' by next to nothing, and Bi's in Bi₂Se₃ by over half.", "We haven't compared a gradient at Pb with measurement, so the known error doesn't cover it.", "The remaining notes are on the crystal's structure and ground state.", "The gap in r²SCAN is typically 20 to 30% too narrow, by our tests.", "With spin–orbit coupling a gap in r²SCAN is usually too narrow, so it needn't be nearer the real one than the gap without."], "caution": "Some of these results are doubtful; see the notes after them.", "values": {"sites": {"Pb": {"Vzz_1e21_V_per_m2": -15.1, "asymmetry": 0.2}, "B": {"Vzz_1e21_V_per_m2": -0.8, "asymmetry": 0.88, "Vzz_axis": "along c", "isotope": "11B", "quadrupole_coupling_size_MHz": 0.783, "highest_NQR_line_MHz": 0.44}, "P": {"Vzz_1e21_V_per_m2": 5.22, "asymmetry": 0.87}, "O1": {"Vzz_1e21_V_per_m2": 9.46, "asymmetry": 0.46, "isotope": "17O", "quadrupole_coupling_size_MHz": 5.86, "highest_NQR_line_MHz": 1.69}, "O2": {"Vzz_1e21_V_per_m2": 8.37, "asymmetry": 0.22, "isotope": "17O", "quadrupole_coupling_size_MHz": 5.18, "highest_NQR_line_MHz": 1.54}, "O3": {"Vzz_1e21_V_per_m2": 10.5, "asymmetry": 0.61, "isotope": "17O", "quadrupole_coupling_size_MHz": 6.48, "highest_NQR_line_MHz": 1.83}}}, "structure": {"cell": {"a": 6.929, "c": 6.875}, "sites": [["Pb", "3a", 0.3897, 0, "1/3"], ["B", "3a", 0.902, 0, "1/3"], ["P", "3b", 0.4009, 0, "5/6"], ["O", "3b", 0.9564, 0, "5/6"], ["O", "6c", 0.1381, 0.5824, 0.3102], ["O", "6c", 0.1473, 0.3328, 0.0396]], "relaxed_in": "r²SCAN", "starting_structure": "a calculated one from the Materials Project"}, "ground_state": {"method": "r²SCAN", "program": "dft", "energy_above_hull_meV_per_atom": 0, "magnetic_order": "none"}, "notes_on_the_results": {"notes": ["By Löwdin's projections, B's p orbital along the axis of Vzz holds 0.61 electrons, and the two across it 0.57 each on average. These counts move charge from anions to cations, so they compare only between sites with like neighbours, and to about 0.03 electron. In our tests an imbalance of under 0.2 electron followed the gradient poorly.", "Where the asymmetry is near 1, Vzz's sign and axis say little."]}, "run_times": {"this_property": ["r²SCAN single point with electric field gradients (24 atoms, 144 k-points): 25 s on 4 vCPUs (AMD EPYC).", "r²SCAN single point (24 atoms, 144 k-points): 35 s on 4 vCPUs (AMD EPYC).", "Together these used 4.0 vCPU-minutes."]}}